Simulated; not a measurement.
{"step": "SiHF3* → SiF3* + H*", "face": "CoSi₂(110)", "about": "Part of a network of reactions for the thermal atomic layer deposition of CoSi2 on itself. The slab was cut from the crystal at rev-vdW-DF2's lattice (a = 5.349 Å), and is 7.6 Å thick, with its lowest 60% of atoms held and Co and Si outermost. In rev-vdW-DF2 its surface energy is 16% above that of the lowest face that was tried, (111), at chemical potentials midway between those of the film's equilibria with its two neighbouring solids. In rev-vdW-DF2's tests of this slab with Cl, CO and an adatom, a finer k-mesh than the energies' moved an energy of adsorption by up to 0.03 eV (1.8%), a wider cell (where the site was the same) by 0.02 eV (1.3%), and more held layers by 0.03 eV (1.8%), where the percentages are of those energies' mean size.", "method": "Plane-wave PAW DFT in our DFT code. rev-vdW-DF2 made the structures and vibrations, from starts that learned potentials proposed, and r²SCAN+rVV10, optB88-vdW and RPBE are single points on those structures. optB88-vdW is close kin to rev-vdW-DF2, so their agreement shows little, and RPBE has no dispersion, so it binds large fragments too weakly. A star marks what is adsorbed. Each fragment is alone in its cell on a clean face, where a film that grows is crowded and rough. Energies are electronic, with no zero-point energy unless they say so. The slab is Co30Si60, with its lowest 54 atoms held, in a cell of 1.21 nm² by 25 Å, with a dipole correction. Its k-mesh is 2×2 shifted for structures and 3×3 shifted for energies, which are extrapolated from a Gaussian smearing of 0.2 eV. Each energy had a search for lower electronic states. rev-vdW-DF2's also tested for a magnet, and the other methods have spin only where it found one. Wavenumbers are with the slab held still, so by the reduced mass the stretch of a bond to one of its atoms is too low, by up to about half where that atom is much the lighter. Reactants and products are each at their lowest found, and apart, from runs that aren't among those timed here. For a metal complex that any cycle doses, a whole silane, H2, O2, O3 and N2O, that is only among the forms in which it lands from the gas. Free molecules and solids were relaxed in rev-vdW-DF2 too, in cells and meshes of their own, and each method has one cutoff for them and the slab. Atoms count as bonded within 1.22 times the sum of their covalent radii plus 0.1 Å, and hollows of different stacking aren't told apart.", "search": "The learned potential PET-MAD began 18 scans and 40 guesses with the bonds half made, and refined the lowest, which it also tried at 24 other places. Another learned potential climbed from 32 copies of the lowest tops. DFT tried 3 of the lowest paths, and a lower one may exist. Moves between sites and conformers are taken to be faster than the step. One calculator jumped between all these structures, which is the likely cause of any warning on its trajectory's energy.", "known_errors": ["Against 15 barriers of small molecules on Ru, Rh, Ir and NiAl, derived from measurements (three are those of functionals that match molecular beams, one of them RPBE), the mean absolute error was 0.41 eV (46% of the mean size) in rev-vdW-DF2, 0.50 (55%) in r²SCAN+rVV10, 0.35 (39%) in optB88-vdW and 0.16 (18%) in RPBE. On average rev-vdW-DF2 put the 7 from the gas 0.56 eV (77%) too low, the 5 splittings on the surface 0.29 eV (31%) too low and the 3 recombinations 0.28 eV (22%) too high. In rev-vdW-DF2, 29 differences between them of over 0.2 eV (0.87 on average) were 58% off, and 86% had the right sign. So rev-vdW-DF2 missed our pass mark (0.2 eV and 25%, with differences under 50% off and 85% right in sign). RPBE met it. Trends between faces are barely tested. No measured case had a halogen, a precursor or a large ligand, or was on Mo or a silicide.", "A random 162 steps were searched again on PET-MAD alone, about three times as hard and from another seed. In rev-vdW-DF2 its top was over 0.1 eV lower (about 14% of a typical barrier) in 24, and that much higher in 11. Only 10 of the lower ones were converged saddles that lead to the products, and those were at most 0.5 eV lower.", "As a test of the program alone, VASP made r²SCAN+rVV10 single points on the same structures for 1099 steps of smaller fragments without spin. Its barriers differed from our DFT code's by a mean 0.004 eV (0.6% of their mean size), and by at most 0.03."], "outcome": "The top is a saddle that was converged on DFT's forces, with a negative curvature along its mode. DFT relaxations from its two sides gave the structures before and after it. Those could stop at 0.05 eV/Å, so either may be a shelf and no true minimum.", "reaction_energy_eV": {"rev-vdW-DF2": -0.75, "r²SCAN+rVV10": -0.98, "optB88-vdW": -0.65, "RPBE": -0.45, "range": "0.53 eV, 75% of their mean size (0.33 eV without RPBE)", "signs": "agree"}, "in_rev-vdW-DF2": {"apart": {"SiHF3*": "no bond to the slab", "SiF3*": "Si to 1 Co", "H*": "H to 1 Co and 1 Si"}, "along_the_path": {"before": {"eV_against_the_top_on_the_structures_mesh": -0.53, "parting_Si2–H3_Å": 1.47, "bonded": "no bond to the slab"}, "top": {"eV_against_the_top_on_the_structures_mesh": 0.0, "parting_Si2–H3_Å": 1.6, "bonded": "Si to 1 Si; H to 1 Si"}, "after": {"eV_against_the_top_on_the_structures_mesh": -0.57, "parting_Si2–H3_Å": 2.5, "bonded": "Si to 1 Si; H to 1 Si"}}, "at_the_top": {"bonds_to_the_slab_Å": {"Si2–Si(s)": [2.81], "H3–Si(s)": [1.87]}, "own_bonds_Å": {"F1–Si2": 1.59, "Si2–H3": 1.6, "Si2–F4": 1.6, "Si2–F5": 1.61}, "bader_charge_e": -0.26, "bader_charges_e": {"F1": -0.84, "Si2": 2.87, "H3": -0.57, "F4": -0.84, "F5": -0.86}, "work_function_eV": {"clean": 5.09, "with_it": 5.47}, "largest_move_of_a_slab_atom_Å": 0.19, "wavenumbers_cm-1": "183i 17 27 54 89 141 268 297 323 567 676 806 859 914 1335", "structure_Å": "F1 0.00 0.00 3.26; Si2 0.55 -1.28 2.50; H3 1.47 -0.65 1.35; F4 1.78 -1.89 3.32; F5 -0.58 -2.42 2.69; Si(s) -0.41 -0.93 -0.13; Si(s) 2.43 0.05 -0.10"}}, "notes": ["SiHF3* is taken as it lands from the gas, with no full bond from its Si to the slab. A form with one may be much lower, and may be the one in which it lands on another face."], "doubts": ["Some of these results are doubtful; see the notes after them."], "notes_on_the_results": {"doubts": ["On PET-MAD the molecule broke as it landed in 22 of 112 tries, so it probably also has a faster way to split than this one."]}, "run_times": ["a search for a fragment's poses with the learned potential PET-MAD (95 atoms): 859 s on 16 vCPUs (AMD EPYC).", "a search for a step's saddles with the learned potential PET-MAD (95 atoms): 2,173 s on 16 vCPUs (AMD EPYC).", "rev-vdW-DF2 search for a saddle and its ends in our DFT code, with the learned potential PET-MAD choosing the steps, 2 runs (95 atoms): 123 to 5,815 s each on 16 vCPUs (AMD EPYC, Intel Xeon).", "rev-vdW-DF2 relaxation of a slab in our DFT code (90 atoms): 25 s on 16 vCPUs (AMD EPYC).", "rev-vdW-DF2 single point on a slab in our DFT code, with a search for lower electronic states, 3 runs (90 to 95 atoms): 59 to 470 s each on 16 vCPUs (AMD EPYC, Intel Xeon).", "r²SCAN+rVV10 single point on a slab in our DFT code, with a search for lower electronic states, 2 runs (90 to 95 atoms): 132 to 357 s each on 16 vCPUs (AMD EPYC, Intel Xeon).", "optB88-vdW single point on a slab in our DFT code, with a search for lower electronic states, 2 runs (90 to 95 atoms): 63 to 154 s each on 16 vCPUs (AMD EPYC, Intel Xeon).", "RPBE single point on a slab in our DFT code, with a search for lower electronic states, 2 runs (90 to 95 atoms): 38 to 80 s each on 16 vCPUs (AMD EPYC, Intel Xeon).", "searches for saddles and their ends with a learned potential, and not DFT (95 atoms): 10 s on one shared H100.", "rev-vdW-DF2 force constants of an adsorbate by finite differences in our DFT code (95 atoms): 768 s on 16 vCPUs (Intel Xeon)."]}